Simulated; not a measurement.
{"formula": "BaNiS2", "space_group": "Cmcm", "property": "spin–orbit splittings at the band edges", "method": {"name": "r²SCAN with spin–orbit coupling", "program": "dft", "known_error": "In our tests on 11 semiconductors with no atom heavier than tellurium, r²SCAN's split-off energies were typically 5% under the measured ones (in Carrier and Wei, arXiv:cond-mat/0403409), while its gaps are usually too narrow, and its spin splittings have had only one test against measurement (Sakano et al., arXiv:1205.3005)."}, "notes": ["The bands, and so the gap, were made self-consistent with spin–orbit coupling, with no atom moved.", "The crystal has an inversion, which with time reversal keeps every level twofold, so no band's spins are split."], "caution": "The crystal's structure or ground state is in some doubt; see the notes after the results.", "values": {"r²SCAN_gap_without_the_coupling_eV": 0.15, "r²SCAN_gap_with_the_coupling_eV": 0.15, "valence_top_at": "Γ", "conduction_bottom_at": "Γ", "valence_spin_splitting_meV": 0, "valence_spin_splitting_coefficient_α_eV_Å": 0, "conduction_spin_splitting_meV": 0, "conduction_spin_splitting_coefficient_α_eV_Å": 0}, "structure": {"cell": {"a": 6.734, "b": 10.799, "c": 5.276}, "sites": [["Ba", "4c", 0, 0.3482, 0.25], ["Ni", "4a", 0, 0, 0], ["S", "8g", 0.2236, 0.0897, 0.25]], "relaxed_in": "r²SCAN", "starting_structure": "a calculated one from the Alexandria database"}, "ground_state": {"method": "r²SCAN", "program": "dft", "energy_above_hull_meV_per_atom": 23, "magnetic_order": "none"}, "notes_on_the_results": {"notes": ["Without the coupling, neither edge is a threefold level that lies clear of the other bands, so no split-off energy is given.", "The remaining notes are on the crystal's structure and ground state.", "In r²SCAN, a gap as narrow as this crystal's is often half the real one, or less."]}, "run_times": {"this_property": ["r²SCAN+SOC single point with band energies (8 atoms, 96 k-points, with a search for the band edges over many further k-points): 10 s on 16 vCPUs (AMD EPYC)."]}}